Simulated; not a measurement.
{"what": "The passage of one K atom through monolayer h-BN with a six-atom hole (one ring).", "series": ["Metals through monolayer h-BN with a six-atom hole (one ring) (the metal changes)", "K through openings in monolayer h-BN (the opening changes)", "K through sheets with a six-atom hole (one ring) (the sheet changes)"], "method": "Plane-wave PAW DFT in our DFT code, with a smooth cutoff about 510 eV, Gaussian smearing of 0.01 eV, a dipole correction and a search for lower electronic states at each minimum and top. Structures, and every value that names no other method, are from r²SCAN+rVV10 on Γ alone, at its own lattice constant. The values of HSE06+rVV10, rev-vdW-DF2, RPBE are single points at those structures, and not their own minima or saddles. HSE06's rVV10 has our DFT code's own fitted damping. RPBE has no dispersion. The periodic cell is neutral, with one guest, and the sheet free-standing, with no substrate, metal film or field. Energies are static, with no zero-point or thermal terms, and with collinear spin and no spin–orbit coupling.", "search": "The learned potential PET-MAD-S 1.6 proposed the structures: it dropped the atom on up to ten spots of each face (or of one, where they're alike) and put it at 16 random places in the sheet, all within 3.5 Å of the defect's middle. The minima and tops given here were then relaxed in r²SCAN+rVV10, with every atom free and the cell fixed, the tops by a climbing elastic band. The atom was also dropped into the widest channel in r²SCAN+rVV10 itself. The path is the lowest over all those hops, which may be joined through copies by symmetry. Hops that looked far lower than the highest weren't climbed. No path was tried on which the atom stays behind in place of one of the sheet's, so a lower route may exist.", "lab_check": "The barriers are unchecked, as we found no measured one for a metal's passage through a known opening. Against related measurements, mostly on supported sheets or bulk crystals, r²SCAN+rVV10 missed two of our marks. Taking a top under the free atom's energy plus 0.3 eV as passable, it gave 4 of 5 reported outcomes (3 of them inferred with DFT's help), but not the only one that was blocked, Au at bilayer silica. For K on graphene it gave a binding 46% (0.46 eV) stronger, and a height just over 7% lower, than those on graphite, against marks of 25% and 7%. It met our marks on 6 bond lengths in graphene's holes (1.2% off on average; 4 are EXAFS fits of N-doped carbon powders) and on adatoms' sites and magnetism (5 of 6 right, but not Co's site).", "known_errors": "The search can miss a lower path or minimum. A second one, with other random starts and twice the effort, moved 5 of 58 random cases' barriers by over 0.1 eV: one down by 0.4 eV (53%), and four up by 8 to 14%. Another learned potential led DFT to a barrier over 0.1 eV lower in 2 of 27 (by 4 to 5%), and to such a deeper minimum in 1 of 28 (by 7% of its binding). Cells about twice as large moved 10 barriers by 0.05 eV on average (1.5% of their mean, but 45% of the smallest), and their binding energies by up to 7%, though the cases that depend most on the k-mesh weren't among them. In 4 cases VASP, on the same structures, differed by up to 0.02 eV in the barrier (at most 8%) and up to 0.13 eV in the binding energy (29% of that one).", "definitions": "A minimum counts if the guest has pulled none of the sheet's atoms from its place and lies within 4.3 Å of the defect's axis, or else only where no other was found. A landing is the lowest such one that an atom dropped from that side relaxed into, which can lie within the sheet, or at which the proposed paths stopped at over 0.5 Å from the middle on that side, if the way from there has the same top. A barrier is the path's top over that landing, so it leaves out the energy to get away again afterwards. The binding energy is the free atom's and the empty sheet's, less that of the deepest minimum that counts, which needn't lie on the path. A height is over the sheet's middle plane, as that lies about the atom. The solid metal is bcc K.", "doubts": ["Some of these results are doubtful; see the notes after them."], "empty_sheet": {"cell": "B33N33", "unstrained_lattice_constant_A": 2.499, "faces_are_alike": true, "widest_straight_channel_radius_to_the_nuclei_A": 2.84, "buckling_A": 0.01, "cell_moment_muB": {"r²SCAN+rVV10": 0.0, "HSE06+rVV10": 0.0, "rev-vdW-DF2": 0.0, "RPBE": 0.0}, "highest_filled_and_lowest_empty_level_from_the_upper_vacuum_eV": {"r²SCAN+rVV10": [-5.41, -2.42], "HSE06+rVV10": [-6.14, -2.23]}, "about": "This is the lowest form that was found from starts near the plain cut. One whose atoms have hopped to other sites could be lower.", "largest_move_as_the_opening_relaxed_A": 0.33}, "free_atom_moment_muB": {"r²SCAN+rVV10": 1.0, "HSE06+rVV10": 1.0, "rev-vdW-DF2": 1.0, "RPBE": 1.0}, "outcome": "In r²SCAN+rVV10 the opening holds the atom 3.2 eV more tightly than the perfect sheet does, so getting away costs more than passing.", "energies": {"barrier_from_above_eV": {"r²SCAN+rVV10": 0.0, "HSE06+rVV10": 0.0, "rev-vdW-DF2": 0.0, "RPBE": 0.0}, "binding_energy_eV": {"r²SCAN+rVV10": 3.37, "HSE06+rVV10": 3.26, "rev-vdW-DF2": 3.0, "RPBE": 2.65}, "top_over_the_free_atom_eV": {"r²SCAN+rVV10": -3.36, "HSE06+rVV10": -3.26, "rev-vdW-DF2": -3.0, "RPBE": -2.64}, "deepest_minimum_over_the_solid_metal_eV": {"r²SCAN+rVV10": -2.44}, "top_over_the_solid_metal_eV": {"r²SCAN+rVV10": -2.44}, "deepest_minimum_over_an_adatom_on_the_perfect_sheet_eV": {"r²SCAN+rVV10": -3.17, "HSE06+rVV10": -3.07, "rev-vdW-DF2": -2.78, "RPBE": -2.73}, "top_over_an_adatom_on_the_perfect_sheet_eV": {"r²SCAN+rVV10": -3.17, "HSE06+rVV10": -3.07, "rev-vdW-DF2": -2.78, "RPBE": -2.72}}, "agreement": {"barrier_from_above": "The 4 functionals span 0.00 eV, and agree on the sign.", "binding_energy": "The 4 functionals span 0.72 eV (21% of r²SCAN+rVV10's value), and agree on the sign.", "top_over_the_free_atom": "The 4 functionals span 0.72 eV (21% of r²SCAN+rVV10's value), and agree on the sign."}, "landing_from_above": {"height_A": 0.22, "nearest_neighbours_A": {"N": [2.8, 2.8, 2.92], "B": [2.89]}, "guest_hirshfeld_moment_muB": 0.1, "guest_bader_charge_e": 0.83, "largest_move_of_a_sheet_atom_A": 0.25, "cell_moment_muB": {"r²SCAN+rVV10": 1.0, "HSE06+rVV10": 1.0, "rev-vdW-DF2": 1.0, "RPBE": 1.0}, "highest_filled_and_lowest_empty_level_from_the_upper_vacuum_eV": {"r²SCAN+rVV10": [-3.91, -2.63], "HSE06+rVV10": [-4.43, -2.43]}}, "top_of_the_path": {"height_A": -0.0, "nearest_neighbours_A": {"N": [2.8, 2.8, 2.91], "B": [2.88]}, "guest_hirshfeld_moment_muB": 0.1, "guest_bader_charge_e": 0.83, "largest_move_of_a_sheet_atom_A": 0.25, "cell_moment_muB": {"r²SCAN+rVV10": 1.0, "HSE06+rVV10": 1.0, "rev-vdW-DF2": 1.0, "RPBE": 1.0}, "highest_filled_and_lowest_empty_level_from_the_upper_vacuum_eV": {"r²SCAN+rVV10": [-3.95, -2.67], "HSE06+rVV10": [-4.47, -2.47]}, "energy_of_bending_the_sheet_alone_eV": 0.62}, "path": {"about": "From above to below, in r²SCAN+rVV10. Energies count from the landing from above, and the images' include the smearing's entropy.", "steps": [{"minimum_eV": 0.0, "height_A": 0.22, "nearest_neighbours_A": {"N": [2.8, 2.8, 2.92], "B": [2.89]}}, {"hop": "climbed", "top_eV": 0.0, "images_height_A": [0.22, 0.11, -0.0, -0.11, -0.22], "images_eV": [0.0, 0.0, 0.0, 0.0, 0.0], "images_cell_moment_muB": [1.0, 1.0, 1.0, 1.0, 1.0]}, {"minimum_eV": 0.0, "height_A": -0.22, "nearest_neighbours_A": {"N": [2.8, 2.8, 2.92], "B": [2.89]}}], "crosses_this_far_from_the_axis_A": 0.1}, "structures": {"about": "Cartesian positions in Å, from r²SCAN+rVV10, of the guest and of 24 of the sheet's atoms about its way.", "cell": [[14.996, 0.0, 0.0], [-7.498, 12.987, 0.0], [0.0, 0.0, 14.0]], "empty": ["B -1.15 3.59 0.00", "N 0.00 2.84 0.00", "N -1.25 5.06 0.00", "B 2.54 -2.80 0.00", "N 3.76 -3.61 0.00", "N 2.46 -1.42 0.00", "B 2.79 1.61 0.00", "N 3.77 0.70 0.00", "B 1.15 3.59 0.00", "N 2.49 2.91 0.01", "N 1.25 5.06 0.00", "B 3.69 -0.80 0.00", "N 5.00 -1.45 0.00", "B 5.03 1.44 0.00", "B 3.77 3.64 0.01", "N -3.77 0.70 0.00", "B -2.54 -2.80 0.00", "N -1.28 -3.61 0.00", "B -3.69 -0.80 0.00", "N -2.46 -1.42 0.00", "B -2.79 1.61 0.00", "N -2.49 2.91 -0.01", "B 0.00 -3.22 0.00", "N 1.28 -3.61 0.00"], "landing_from_above": ["K 0.08 0.04 0.23", "B -1.14 3.61 0.00", "N 0.00 2.84 0.03", "N -1.24 5.06 -0.01", "B 2.55 -2.79 0.02", "N 3.77 -3.60 0.01", "N 2.46 -1.42 0.05", "B 2.57 1.49 0.03", "N 3.77 0.73 0.02", "B 1.20 3.57 0.02", "N 2.51 2.90 0.02", "N 1.25 5.05 0.00", "B 3.69 -0.74 0.03", "N 5.00 -1.44 0.01", "B 5.01 1.44 0.01", "B 3.75 3.61 0.01", "N -3.77 0.70 -0.02", "B -2.53 -2.80 0.01", "N -1.28 -3.61 0.00", "B -3.69 -0.79 0.00", "N -2.44 -1.41 0.01", "B -2.84 1.65 -0.03", "N -2.49 2.93 -0.02", "B 0.01 -3.29 0.00", "N 1.30 -3.62 0.01"], "top_of_the_path": ["K 0.08 0.04 0.00", "B -1.14 3.61 -0.01", "N 0.00 2.84 -0.01", "N -1.24 5.06 -0.01", "B 2.55 -2.79 0.01", "N 3.77 -3.60 0.01", "N 2.46 -1.42 0.01", "B 2.57 1.49 0.00", "N 3.77 0.73 0.00", "B 1.20 3.57 -0.01", "N 2.51 2.90 0.00", "N 1.25 5.05 0.00", "B 3.69 -0.74 0.01", "N 5.00 -1.44 0.00", "B 5.01 1.44 0.00", "B 3.75 3.61 0.00", "N -3.77 0.70 -0.01", "B -2.53 -2.80 0.01", "N -1.28 -3.61 0.01", "B -3.69 -0.79 -0.01", "N -2.44 -1.41 0.00", "B -2.84 1.65 -0.01", "N -2.49 2.93 -0.02", "B 0.01 -3.29 0.01", "N 1.30 -3.62 0.02"]}, "notes_on_the_results": {"doubts": ["The program couldn't confirm that the top is a first-order saddle."]}, "run_times": ["relaxation with r²SCAN+rVV10 in our DFT code (2 atoms): 4 s on 8 vCPUs (AMD EPYC).", "starting structures, relaxed by the learned potential PET-MAD-S 1.6 (66 atoms): 75 s on 4 vCPUs (AMD EPYC).", "r²SCAN+rVV10 relaxations in our DFT code, with searches for lower electronic states, 21 runs (66 to 67 atoms): 25 to 294 s each on 16 vCPUs (AMD EPYC, AMD EPYC 9755, Intel Xeon).", "a search for resting places and paths, by the learned potential PET-MAD-S 1.6 (67 atoms): 92 s on 8 vCPUs (Intel Xeon).", "r²SCAN+rVV10 climbing elastic band in our DFT code, with a search for lower electronic states at its top (67 atoms): 225 s on 16 vCPUs (Intel Xeon).", "single points in our DFT code, with searches for lower electronic states, by r²SCAN+rVV10, rev-vdW-DF2, RPBE, 4 runs (1 to 67 atoms): 45 to 317 s each on 16 vCPUs (AMD EPYC, Intel Xeon).", "HSE06+rVV10 single point in our DFT code, started from r²SCAN+rVV10's, with searches for lower electronic states, 2 runs (67 atoms): 17 to 18 s each on one H100.", "single points in our DFT code, with searches for lower electronic states, by r²SCAN+rVV10 (66 atoms): 102 s on 16 vCPUs (Intel Xeon).", "HSE06+rVV10 single point in our DFT code, started from r²SCAN+rVV10's, with searches for lower electronic states, 2 runs (1 to 66 atoms): 12 to 21 s each on one H200.", "r²SCAN+rVV10 relaxation of the solid metal in our DFT code (1 atoms): 16 s on 8 vCPUs (AMD EPYC)."]}